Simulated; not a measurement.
{"formula": "SmSnF7", "space_group": "P2_1/c", "property": "refractive index and optical absorption", "method": {"name": "r²SCAN by independent particles, moved to HSE06's gap, without excitons, local fields, phonons or spin–orbit coupling", "program": "our DFT code"}, "notes": ["The 4f electrons of Sm are held in the core, so every transition from or to them is missing, and the real crystal can absorb light below these onsets.", "The onsets rest on HSE06's gap, which is too narrow in such halides, and leave out excitons, which lower a real edge and so take back part of that error. In our tests on five, that gap lay from 1.5 eV under the measured edge of absorption to 0.3 above it.", "The remaining notes are on the crystal's structure and ground state.", "Sm is calculated as trivalent, with its 4f electrons held in the core, so their moment and levels are left out. Its PAW file is pslibrary's, regenerated with an added f projector that was set by agreement with VASP.", "Sm's empty 4f level may really lie below the conduction band, and narrow the gap.", "The gap in r²SCAN is usually too narrow, unless a real 4f level lies inside it.", "The ground state's values with spin–orbit coupling are our DFT code's without it, plus the changes that VASP finds in r²SCAN, since our DFT code can't add it with our PAW files that hold 4f electrons in the core."], "caution": "The crystal's structure or ground state is in some doubt; see the notes after the results.", "structure": {"cell": {"a": 9.046, "b": 5.63, "c": 12.172, "beta": 117.96}, "sites": [["Sm", "4e", 0.1877, 0.2413, 0.265], ["Sn", "4e", 0.2726, 0.7445, 0.0425], ["F", "4e", 0.027, 0.7394, 0.9464], ["F", "4e", 0.035, 0.5935, 0.7316], ["F", "4e", 0.2572, 0.5483, 0.1713], ["F", "4e", 0.2708, 0.0255, 0.1382], ["F", "4e", 0.2814, 0.0487, 0.4563], ["F", "4e", 0.2893, 0.5515, 0.4175], ["F", "4e", 0.4822, 0.231, 0.3611]], "relaxed_in": "r²SCAN", "starting_structure": "a calculated one from the Materials Project"}, "values": {"refractive_index_at_long_wavelengths": 1.46, "electronic_permittivity": 2.13, "refractive_index_at_589_nm": 1.47, "refractive_index_at_589_nm_by_polarisation": {"nearly perpendicular to the ab plane": 1.46, "along b": 1.46, "at 9° from a": 1.47}, "birefringence_at_long_wavelengths": 0.011, "birefringence_at_589_nm": 0.012, "abbe_number": 89, "onset_of_direct_absorption_at_1_per_μm_eV": 7.87, "onset_above_band_gap_eV": 0.2, "onset_of_direct_absorption_at_10_per_μm_eV": 8.5, "direct_absorption_at_589_nm_per_μm": 0, "efficiency_of_an_ideal_solar_cell_0.5_μm_thick_by_direct_absorption_percent": 0.0}, "ground_state": {"method": "r²SCAN", "program": "our DFT code", "energy_above_hull_meV_per_atom": 0, "magnetic_order_without_4f_moments": "none"}, "notes_on_the_results": {"notes": ["Every transition is moved up by 1.42 eV, which makes the least direct gap 7.66 eV, as in HSE06. That is also its band gap.", "The transition across r²SCAN's least direct gap, at Γ, is weak: its Kane energy 2|p|²/m is 0.15 eV, as a mean over polarisations. That is summed over the 2 transitions within about 0.03 eV of the lowest. The first transition at that point whose mean Kane energy is 1 eV or more lies 0.95 eV higher.", "Some polarisation reaches 1 per μm at 7.77 eV, and at 8.17 eV all of them do, a spread of 0.39 eV. The first polarisation lies nearly perpendicular to the ab plane and the last along b, 90° apart.", "Up to 15 eV, the mean ε₂, smoothed, has peaks of 1.4 at 9.3 eV, 0.56 at 10.7 eV, 3.6 at 11.8 eV and 2.8 at 13.3 eV.", "The remaining notes are on the crystal's structure and ground state.", "Learned potentials relaxed some other structures of this formula and put them higher, and DFT didn't calculate them, so one may still be lower."], "on_the_method": {"known_error": "We have no test with 4f electrons held in the core, and in our tests on 54 other crystals with direct gaps over 1.2 eV, it missed the refractive index measured below the gap by 3% on average."}}, "run_times": {"this_property": ["Our DFT code, HSE06 single point with band energies (36 atoms, 12 k-points, bands at 6 k-points): 7.2 min on 16 vCPUs (AMD EPYC).", "Our DFT code, r²SCAN single point with independent-particle optics, 2 runs (36 atoms, 36 k-points): 25 s (1 k-point for the optics, 97 empty bands) and 9.2 min (142 empty bands) on 16 vCPUs (AMD EPYC).", "Together these used 4.5 vCPU-hours."]}}